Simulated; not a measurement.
{"film": "amorphous HfSiO₄", "guest": "Y", "method": "Plane-wave PAW DFT in our DFT code, at Γ, in fixed periodic cells with one added atom of the guest. Many starts were proposed by a learned potential, and r²SCAN found every structure here, with a cutoff of 330 eV, coarse grids and a held total spin. Energies are single points at those structures, with a free spin and the program's search for lower electronic states, in r²SCAN, r²SCAN+rVV10 and PBEsol at 570 eV, and in HSE06 and DD-PBE0 at 510 eV. (The cutoffs are smooth, and the program's warnings quote their upper ends, 10% higher.) Another method may prefer another site, spin or path than r²SCAN's. DD-PBE0 is PBE0 with 1/ε∞ of exact exchange, here 0.33. A full shell with a wide gap was tested for a magnetic state only in r²SCAN. There is no spin–orbit coupling, and no thermal or zero-point term. A cell's highest filled and lowest empty Kohn–Sham levels are given where they lie at the guest, shifted for its images, which can put them outside the gap.", "cells": "The film is modelled by 6 periodic cells, with no surface, which were chosen from 8 for a low energy, a wide gap and few dangling bonds. First the learned potential PET-MAD-S 1.6 quenched them from the melt at a median rate of about 70 K/ps, with springs to keep hot anions from pairing. r²SCAN, in an earlier build of our DFT code, then aged each by keeping whichever of over 100 local disturbances lowered it, and r²SCAN+rVV10 relaxed it to zero stress. This record uses 3 of them.", "check_against_measurements": "We found no measured energy of solution or charge level to check these against. Ten ions' bonds in silica, two silicate glasses and As₂Se₃ were a mean of 3.7% from those in X-ray absorption, and mostly too long, which missed our mark of 3%. The measured ions have compensating charges nearby, which these lack, and six are in a glass of another composition.", "known_errors": "Cells scatter by a median 0.14 eV, and in 10 trials another seed's first search moved the stablest energy by a mean of 0.15 eV (each about 6% of a typical one), and at worst by 0.65 eV. In cells four times as large, 9 energies at charge +1 moved by a mean of 0.02 eV (about 1%), 16 at +2 by 0.10 eV (2%), and 10 at higher charges by 0.25 eV (5%), and at worst by 0.53 eV. About a tenth of charged sites have a potential that is centred away from the guest, and can be further off. VASP's r²SCAN, at the same structures, differed from 21 energies of solution by a mean of 0.04 eV (1.5%). A search twice as hard found a site over 0.1 eV lower for 16 of 81 charges, and ended that much higher for 3. Real films have rarer and deeper sites, and other defects, than a few small cells do, and their density may differ.", "film_alone": {"atoms_in_a_cell": {"Hf": 18, "O": 72, "Si": 18}, "density_g_per_cm3": 5.52, "r²SCAN_permittivity_at_Γ_as_a_median_of_three_cells": {"static": 8.7, "optical": 3.03}, "gap_at_Γ_eV": {"r²SCAN": 4.81, "r²SCAN+rVV10": 4.77, "PBEsol": 4.25, "HSE06": 5.96, "DD-PBE0": 7.52}}, "definitions": "An energy of solution is that of moving one atom from its own crystal (hcp Y, relaxed in each semilocal method on a dense mesh), or from the vacuum, to the lowest site found in a cell. Any electrons go to or from the middle of that method's gap. A real contact sets another Fermi level, and each eV higher adds the charge × 1 eV, so a negative energy needn't mean that the metal dissolves. A charge is the whole cell's, and needn't be the guest's oxidation state. Its images are corrected by Kumagai and Oba's scheme. Charges from 0 to +3 were tried. A learned potential relaxed over 100 starts in a cell, in its voids and its bonds, and at each charge r²SCAN relaxed the lowest few and some others. In cell 1 r²SCAN also started from low sites found there for Ta, Rh and V. In cell 2 r²SCAN also started from low sites found there for La, Zr and In. In cell 3 r²SCAN also started from low sites found there for La, Zr and Rh. The guest replaces no atom, so a slow reaction with the film could end lower. A charge has values only if r²SCAN leaves no loose electron, hole or spin in the film in at least half of the cells, though the film's own bonds may take up or give a pair of electrons. A level under 0 or over the gap lies in a band. Two of the film's atoms count as bonded up to 0.33 Å over their covalent radii's sum, unless both are Si, Ge, B or P and they share two or more N, O or C neighbours. A bond is listed as broken or made only if their distance also changes by over 0.5 Å, and a metal's contacts with metals, Si or Ge aren't listed.", "stablest_charge_at_mid-gap": {"r²SCAN": "+3", "r²SCAN+rVV10": "+3", "PBEsol": "+3", "HSE06": "+3", "DD-PBE0": "+3"}, "its_mean_energy_of_solution_eV": {"from_its_crystal": {"r²SCAN": -5.0, "r²SCAN+rVV10": -5.24, "PBEsol": -4.56}, "from_the_free_atom": {"r²SCAN": -9.11, "r²SCAN+rVV10": -9.58, "PBEsol": -9.17, "HSE06": -9.41, "DD-PBE0": -9.85}}, "references'_moments_μB": {"the_free_atom": 1.0, "an_atom_of_its_crystal": {"r²SCAN": 0.7, "r²SCAN+rVV10": 0.6, "PBEsol": 0.0}}, "mean_charge_levels_over_the_valence_edge_eV": {"r²SCAN": {"+3/+1": 3.34, "+1/0": 4.37}, "r²SCAN+rVV10": {"+3/+1": 3.32, "+1/0": 4.34}, "PBEsol": {"+3/+1": 2.93, "+1/0": 4.01}, "HSE06": {"+3/+1": 4.15, "+1/0": 5.27}, "DD-PBE0": {"+3/+1": 5.06, "+1/0": 6.19}}, "methods_agree_on": {"the_stablest_charge": true, "the_sign_from_its_crystal": true, "the_sign_from_the_free_atom": true}, "by_charge": {"0": {"mean_from_its_crystal_eV": {"r²SCAN": -1.16, "r²SCAN+rVV10": -1.42, "PBEsol": -1.05}, "mean_from_the_free_atom_eV": {"r²SCAN": -5.27, "r²SCAN+rVV10": -5.76, "PBEsol": -5.66, "HSE06": -4.79, "DD-PBE0": -4.82}, "r²SCAN_lowest_sites": {"cell 1": {"from_its_crystal_eV": -1.54, "film's_bonds_changed": {"broken": {"Hf–O": 4, "Si–O": 2}, "made": {"Hf–O": 5}}, "neighbours_Å": "O 2.16, O 2.20, O 2.41, O 2.45, O 2.68, O 2.90, Si 2.92, O 3.08", "guest's_Bader_charge_e": 2.21, "cell's_moment_μB": 1.0, "atoms_within_3.6_Å_of_the_guest_xyz": "O 0.70 1.94 -0.65; O -1.41 1.06 1.31; O 1.97 -1.11 -0.84; O 0.39 -2.27 0.83; O -2.43 -1.11 -0.27; O 0.05 -0.47 -2.86; Si 1.79 0.15 2.30; O -2.13 0.63 -2.13; Si -1.27 2.46 2.09; Si 0.36 3.44 -0.23; Si -1.03 0.66 -3.31; Si -3.25 -0.33 -1.47; Si 3.17 -0.34 -1.64"}, "cell 2": {"from_its_crystal_eV": -0.91, "film's_bonds_changed": {"broken": {"Si–O": 1}, "made": {"Hf–O": 1}}, "neighbours_Å": "O 2.11, O 2.20, O 2.34, O 2.37, O 2.58, Si 3.25", "guest's_Bader_charge_e": 2.08, "cell's_moment_μB": 1.0, "guest's_Hirshfeld_moment_μB": 0.22, "atoms_within_3.6_Å_of_the_guest_xyz": "O 1.32 0.66 1.50; O -0.62 1.66 -1.31; O 0.16 -2.25 -0.62; O -1.69 0.62 1.54; O -2.10 -1.50 -0.06; Hf 2.37 2.06 0.27; Si -1.28 -2.89 -0.05; Si 2.98 -0.92 -0.95; Hf -3.40 -0.24 0.75; Hf 2.74 -0.68 2.10"}, "cell 3": {"from_its_crystal_eV": -1.03, "film's_bonds_changed": {"broken": {"Hf–O": 1, "Si–O": 1}, "made": {"Hf–O": 1}}, "neighbours_Å": "O 2.29, O 2.30, O 2.34, O 2.42, O 2.44, O 2.50, O 2.58", "guest's_Bader_charge_e": 2.09, "cell's_moment_μB": 1.0, "guest's_Hirshfeld_moment_μB": 0.28, "atoms_within_3.6_Å_of_the_guest_xyz": "O 1.07 0.14 2.03; O 0.41 2.25 0.23; O -0.54 -1.42 -1.78; O 0.23 -2.31 0.68; O -2.33 0.68 -0.23; O 2.01 -0.95 -1.16; O -1.45 0.19 2.12; Si -0.16 -0.09 3.06; Hf 0.97 -2.74 -1.17; Si -2.81 0.69 1.33; Si 0.34 3.02 -1.18; Hf 1.81 0.36 -2.81; O 3.30 0.32 0.80; O 0.95 2.25 -2.50; Si 2.68 0.94 2.20"}}}, "+1": {"mean_from_its_crystal_eV": {"r²SCAN": -3.13, "r²SCAN+rVV10": -3.37, "PBEsol": -2.94}, "mean_from_the_free_atom_eV": {"r²SCAN": -7.24, "r²SCAN+rVV10": -7.71, "PBEsol": -7.55, "HSE06": -7.08, "DD-PBE0": -7.25}, "r²SCAN_lowest_sites": {"cell 1": {"from_its_crystal_eV": -3.62, "charge_correction_in_that_eV": 0.3, "film's_bonds_changed": {"broken": {"Hf–O": 4, "Si–O": 2}, "made": {"Hf–O": 5}}, "neighbours_Å": "O 2.19, O 2.22, O 2.40, O 2.48, O 2.63, O 2.87, Si 2.95, O 3.03", "guest's_Bader_charge_e": 2.24, "cell's_moment_μB": 0, "highest_filled_level": {"over_the_film's_valence_edge_eV": 1.37, "share_on_the_guest": 0.14}, "atoms_within_3.6_Å_of_the_guest_xyz": "O 0.73 1.93 -0.71; O -1.43 1.12 1.29; O 1.97 -1.12 -0.78; O 0.38 -2.31 0.82; O -2.38 -1.10 -0.19; O 0.07 -0.48 -2.83; Si 1.79 0.09 2.35; O -2.10 0.61 -2.10; Si 0.39 3.43 -0.25; Si -1.21 2.49 2.11; Si -1.02 0.65 -3.29; Si -3.21 -0.34 -1.41; Si 3.18 -0.38 -1.57"}, "cell 2": {"from_its_crystal_eV": -2.6, "charge_correction_in_that_eV": 0.26, "film's_bonds_changed": {"broken": {"Hf–O": 1, "Si–O": 1}}, "neighbours_Å": "O 2.12, O 2.15, O 2.31, O 2.37, O 2.44, Si 3.28", "guest's_Bader_charge_e": 2.23, "cell's_moment_μB": 0, "highest_filled_level": {"over_the_film's_valence_edge_eV": 1.2, "share_on_the_guest": 0.06}, "atoms_within_3.6_Å_of_the_guest_xyz": "O 1.42 0.88 1.31; O -0.46 1.72 -1.20; O 0.24 -2.23 -0.55; O -1.59 0.65 1.63; O -1.99 -1.40 -0.02; Si -1.22 -2.84 0.02; Si 3.00 -0.90 -0.96; Hf -3.32 -0.18 0.84; Hf 2.47 2.42 0.44; Hf 2.82 -0.55 2.07; O 2.25 2.26 -1.57; O -3.30 1.38 -0.35"}, "cell 3": {"from_its_crystal_eV": -3.17, "charge_correction_in_that_eV": 0.28, "film's_bonds_changed": {"broken": {"Hf–O": 3}, "made": {"Hf–O": 2}}, "neighbours_Å": "O 2.19, O 2.23, O 2.33, O 2.36, O 2.48, O 2.50, O 2.66, O 3.05", "guest's_Bader_charge_e": 2.3, "cell's_moment_μB": 0, "atoms_within_3.6_Å_of_the_guest_xyz": "O -0.64 2.09 0.18; O 1.75 1.34 -0.35; O -1.23 -1.73 -0.96; O -0.64 -0.07 2.27; O -2.45 0.34 -0.17; O -0.01 0.96 -2.31; O 0.67 -2.27 1.21; Si -2.73 -1.11 -0.80; O 1.26 -1.63 -2.25; Hf 0.49 2.78 -1.34; Hf -2.50 2.42 -0.44; Si 3.27 1.36 0.17; Hf -0.44 -2.08 2.90"}}}, "+3": {"mean_from_its_crystal_eV": {"r²SCAN": -5.0, "r²SCAN+rVV10": -5.24, "PBEsol": -4.56}, "mean_from_the_free_atom_eV": {"r²SCAN": -9.11, "r²SCAN+rVV10": -9.58, "PBEsol": -9.17, "HSE06": -9.41, "DD-PBE0": -9.85}, "r²SCAN_lowest_sites": {"cell 1": {"from_its_crystal_eV": -4.83, "charge_correction_in_that_eV": 2.04, "film's_bonds_changed": {"broken": {"Hf–O": 2}, "made": {"Hf–O": 3}}, "neighbours_Å": "O 2.21, O 2.30, O 2.44, O 2.45, O 2.46, O 2.55, O 2.59", "guest's_Bader_charge_e": 2.36, "cell's_moment_μB": 0, "atoms_within_3.6_Å_of_the_guest_xyz": "O 1.98 -0.87 -0.42; O 0.54 0.93 2.04; O 0.86 2.14 -0.78; O 0.13 -0.11 -2.44; O 0.32 -2.09 1.25; O -2.37 -0.90 0.33; O -1.99 0.74 -1.50; Si -1.15 0.88 -2.89; O -1.95 1.90 1.77; Si -0.50 2.27 2.36; Si -3.22 -0.15 -0.89; Si 3.31 -0.17 -1.16; Si 1.83 0.40 2.99; Hf 2.40 -2.48 0.91"}, "cell 2": {"from_its_crystal_eV": -5.3, "charge_correction_in_that_eV": 1.55, "film's_bonds_changed": {"broken": {"Hf–O": 6}, "made": {"Hf–O": 3}}, "neighbours_Å": "O 2.19, O 2.30, O 2.32, O 2.39, O 2.51, O 2.62, O 2.77, O 2.98", "guest's_Bader_charge_e": 2.33, "cell's_moment_μB": 0, "atoms_within_3.6_Å_of_the_guest_xyz": "O -1.45 -1.34 -0.95; O -0.28 -1.87 1.30; O 1.14 -1.73 -1.05; O -1.67 1.27 -1.14; O -1.43 1.16 1.71; O 2.20 1.33 0.53; O 1.51 -0.25 2.31; O 1.06 2.45 -1.31; Hf -0.40 -3.11 -0.26; Si 2.08 1.21 2.16; Hf -2.96 -0.34 -1.67; Si 2.57 2.33 -0.73"}, "cell 3": {"from_its_crystal_eV": -4.87, "charge_correction_in_that_eV": 1.84, "film's_bonds_changed": {"broken": {"Hf–O": 1}, "made": {"Hf–O": 1}}, "neighbours_Å": "O 2.25, O 2.27, O 2.27, O 2.34, O 2.37, O 2.66, O 3.01", "guest's_Bader_charge_e": 2.33, "cell's_moment_μB": 0, "atoms_within_3.6_Å_of_the_guest_xyz": "O 0.65 -1.22 -1.77; O 0.89 2.07 0.30; O -1.80 -1.22 -0.66; O -0.47 1.32 -1.88; O 0.18 -1.81 1.52; O 2.54 0.24 0.77; O -1.13 0.50 2.74; Si 2.49 1.89 0.58; O -3.10 0.84 0.28; O 2.46 -2.28 0.35; Si -3.29 -0.59 -0.44; Hf -0.93 -2.46 -2.17; Hf -0.08 3.25 -1.10; Si 1.45 -2.87 1.44; Hf 0.06 0.40 -3.56"}}}}, "charges_with_no_value": {"+2": "In r²SCAN an electron lies in the film, away from the guest, in most or all of the cells."}, "doubts": ["Some of these results are doubtful; see the notes after them."], "notes_on_the_results": {"doubts": ["At charge 0 in cell 1, in r²SCAN, r²SCAN+rVV10, PBEsol, HSE06 and DD-PBE0, an electron lies in the film, away from the guest.", "At charge +1 in cell 3, in r²SCAN, r²SCAN+rVV10, PBEsol and HSE06, an electron lies in the film, away from the guest."]}, "run_times": ["the guest's starting places, by geometry alone, 3 runs: 5 s each on 4 vCPUs (AMD EPYC 9755).", "relaxations with a learned potential, and not DFT, 24 runs (109 atoms): 5 to 19 s each on one shared H100.", "relaxations at each charge, in r²SCAN at the searches' cutoff, in our DFT code, 3 runs (109 atoms): 100 to 128 s each on one H100.", "relaxations at each charge, in r²SCAN at the searches' cutoff, in our DFT code, 11 runs (109 atoms): 303 to 1,997 s each on 4 vCPUs (AMD EPYC 9755).", "relaxations of the film with the guest taken out, in r²SCAN at the searches' cutoff, in our DFT code, 6 runs (108 atoms): 255 to 459 s each on 4 vCPUs (AMD EPYC 9755).", "single points in r²SCAN, with the search for lower states, in our DFT code, 5 runs (108 atoms): 93 to 203 s each on 8 vCPUs (AMD EPYC 9755).", "single points in r²SCAN, then r²SCAN+rVV10, then PBEsol, with the search for lower states, in our DFT code, 12 runs (108 to 109 atoms): 148 to 355 s each on 8 vCPUs (AMD EPYC, AMD EPYC 9755).", "single points in HSE06, then DD-PBE0, with the search for lower states, in our DFT code, 3 runs (108 atoms): 18 to 23 s each on one H200.", "single points in HSE06, then DD-PBE0, with the search for lower states, in our DFT code, 9 runs (109 atoms): 17 to 53 s each on one H100.", "the free atom in r²SCAN, in our DFT code (1 atoms): 145 s on 8 vCPUs (AMD EPYC).", "the free atom in r²SCAN+rVV10, in our DFT code (1 atoms): 207 s on 8 vCPUs (AMD EPYC).", "the free atom in PBEsol, in our DFT code (1 atoms): 84 s on 8 vCPUs (AMD EPYC).", "the free atom in HSE06, in our DFT code (1 atoms): 171 s on 8 vCPUs (AMD EPYC).", "the free atom in DD-PBE0, in our DFT code (1 atoms): 162 s on 8 vCPUs (AMD EPYC 9755).", "the guest's own crystal, relaxed in r²SCAN, in our DFT code (2 atoms): 64 s on 8 vCPUs (AMD EPYC).", "the guest's own crystal, relaxed in r²SCAN+rVV10, in our DFT code (2 atoms): 63 s on 8 vCPUs (AMD EPYC).", "the guest's own crystal, relaxed in PBEsol, in our DFT code (2 atoms): 26 s on 8 vCPUs (AMD EPYC)."]}